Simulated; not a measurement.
{"formula": "Ag3SbF12", "space_group": "P-1", "property": "Mössbauer parameters", "of": {"nucleus": "121Sb"}, "method": {"name": "r²SCAN", "program": "dft", "known_error": "In our tests its isomer shifts missed 16 measured ones by 0.5 mm/s on average, and its quadrupole couplings missed 83 measured ones of various elements, three of them Sb's, by 10% in the median."}, "notes": ["The parameters are for atoms at rest. Velocities are for the γ ray of 37.13 keV. The coupling is eQVzz, for the ground level's tabulated quadrupole moment Q of −543 mb (Stone, IAEA, INDC(NDS)-0833, 2021).", "The hyperfine field rests on the calculated magnetic order, leaves out its orbital and dipolar parts, and isn't given as a value. At Sb in Pd₂MnSb it was 15% too large (Phys. Rev. C 13, OSTI 7362589).", "The isomer shift is against InSb, from the density at the nucleus by a straight line that is fitted to the measured shifts of 16 sites. In our tests that line put InSb itself at +0.47 mm/s, and not at zero. How well it ranks similar crystals hasn't been tested.", "Spin–orbit coupling is left out, which can move the gradients at and beside Sb. In our tests it moved some heavy elements' by next to nothing, and Bi's in Bi₂Se₃ by over half.", "The gradients are those of the magnetic state, whose order, uneven filling of the orbitals or slight distortion can give a site a gradient or an asymmetry that the structure's symmetry forbids.", "The remaining notes are on the crystal's structure and ground state.", "r²SCAN can choose the wrong magnetic order, or give one to a crystal that really has none."], "caution": "The crystal's structure or ground state is in some doubt; see the notes after the results.", "structure": {"cell": {"a": 5.321, "b": 5.751, "c": 7.857, "alpha": 80.23, "beta": 84.71, "gamma": 87.17}, "sites": [["Ag", "1a", 0, 0, 0], ["Ag", "1b", 0, 0, 0.5], ["Ag", "1e", 0.5, 0.5, 0], ["Sb", "1h", 0.5, 0.5, 0.5], ["F", "2i", 0.1045, 0.0048, 0.7432], ["F", "2i", 0.186, 0.6654, 0.0718], ["F", "2i", 0.2332, 0.3583, 0.414], ["F", "2i", 0.336, 0.2019, 0.0571], ["F", "2i", 0.2991, 0.5129, 0.708], ["F", "2i", 0.3686, 0.8062, 0.4087]], "relaxed_in": "r²SCAN", "starting_structure": "a guess, made by putting other elements into another crystal's structure, and relaxing or resizing it with learned potentials"}, "values": {"sites": {"Sb": {"isomer_shift_mm_per_s": 9.81, "quadrupole_coupling_mm_per_s": 2.46, "Vzz_1e21_V_per_m2": -5.61, "asymmetry": 0.53, "Vzz_axis": "towards a neighbouring F", "contact_hyperfine_field_T": null}}}, "ground_state": {"method": "r²SCAN", "program": "dft", "energy_above_hull_meV_per_atom": 2, "magnetic_order": "ferrimagnetic"}, "notes_on_the_results": {"notes": ["At Sb the calculation gives a contact hyperfine field of size 0.8 T.", "By Löwdin's projections, Sb's valence shell holds 0.88 s and 1.46 p electrons, of which the p orbital along the axis of Vzz holds 0.49 electrons, and the two across it 0.49 each on average. These counts move charge from anions to cations, so they compare only between sites with like neighbours, and to about 0.03 electron. In our tests an imbalance of under 0.2 electron followed the gradient poorly. In a few test crystals an s electron was worth about −19 mm/s of shift, and a p electron +1.", "The remaining notes are on the crystal's structure and ground state.", "Its opposed Ag moments are equal, as in an antiferromagnet, and it counts as ferrimagnetic only because no symmetry relates their sites.", "Without a U, the gap in r²SCAN of a compound with moments on an open d shell can be several times too narrow."]}, "run_times": {"this_property": ["r²SCAN single point with electric field gradients (16 atoms, 168 k-points, spin-polarised): 39 s on 16 vCPUs (AMD EPYC).", "r²SCAN single point (16 atoms, 168 k-points, spin-polarised): 56 s on 16 vCPUs (AMD EPYC).", "Together these used 25 vCPU-minutes."]}}